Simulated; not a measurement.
{"formula": "YSe", "space_group": "P-6m2", "property": "relaxed structure and formation energy", "method": {"name": "r²SCAN", "program": "dft", "known_error": "On compounds other than oxides and halides in our tests, it missed measured formation enthalpies by 0.06 eV per atom and volumes by 1.6% on average. Its competing phases and elements may have used any of our builds. Put on one zero, their energies agreed within 0.13 meV per atom in nine of ten, but about one magnetic run in fifty ended in another state."}, "notes": ["A learned potential took the relaxation's first steps, and DFT finished it. No distortion of lower symmetry was looked for, except any that an order of spins or orbitals brings, so the crystal may be unstable against one.", "The hull is built from a list of measured and predicted phases of these elements, in the same method. Most of those were relaxed by a learned potential and then loosely by DFT, which in a few left the potential's cell as it was.", "In our tests the cohesive energies of 22 transition metals missed by 0.4 eV per atom on average, and a compound carries its elements' errors in proportion.", "The states at the Fermi level are averaged over about 0.1 eV.", "The formation energy is relative to hcp Y (ferromagnetic in r²SCAN, unlike the real metal; the moments lower that metal by about 40 meV per Y atom) and trigonal Se.", "r²SCAN can give a metal moments that are too large, or that the real one lacks, and can choose the wrong order."], "caution": "Some of these results are doubtful; see the notes after them.", "values": {"formation_energy_eV_per_atom": -1.97, "energy_above_hull_meV_per_atom": 40, "cohesive_energy_eV_per_atom": 5.29, "band_gap_eV": 0.0, "states_at_fermi_level_per_eV_per_atom": 0.25, "unenhanced_sommerfeld_coefficient_mJ_per_K2_per_mol_of_atoms": 0.59, "density_g_per_cm3": 5.67, "volume_Å3_per_atom": 24.6, "magnetic_order": "ferromagnetic", "kind_of_order_is_decided_in_this_method": true, "net_moment_μB_per_formula_unit": 0.87, "dimensions_of_bonding": 3, "is_polar": false, "nearest_neighbours_Å": {"Y–Se": 2.93}, "neighbours": {"Y": "6 Se at 2.93 Å [YSe₆ trigonal prism]", "Se": "6 Y at 2.93 Å"}, "shortest_distances_of_other_pairs_Å": {"Y–Y": 3.8}, "lowest_mixture_of_other_formulas": [{"formula": "Y5Se6", "space_group": "C2/m", "share_of_atoms": 0.5, "formation_energy_eV_per_atom": -2.145, "structure_is_from": "Alexandria"}, {"formula": "Y6Se5", "space_group": "C2/m", "share_of_atoms": 0.5, "formation_energy_eV_per_atom": -1.817, "structure_is_from": "Alexandria"}], "energy_above_that_mixture_meV_per_atom": 11}, "measured": ["Measured on YSe (Fm-3m): band gap 0 eV (a metal, no gap).", "Measured on YSe (Fm-3m): volume 23.19 Å³/atom (diffraction)."], "structure": {"cell": {"a": 3.864, "c": 3.804}, "sites": [["Y", "1a", 0, 0, 0], ["Se", "1d", "1/3", "2/3", 0.5]], "relaxed_in": "r²SCAN", "before_relaxation": {"source": "a calculated one from the Alexandria database", "space_group": "P-6m2", "cell": {"a": 3.875, "c": 3.801}, "sites": [["Y", "1a", 0, 0, 0], ["Se", "1d", "1/3", "2/3", 0.5]]}}, "notes_on_the_results": {"notes": ["Through its 6 Se, Y shares faces with 2 Y, edges with 6 Y, and corners with 12 Y (Y–Se–Y 135°).", "The crystal lies 40 meV per atom above another structure of this formula, one from OQMD in space group P6_3/mmc. That structure has a formation energy of −2.010 eV per atom and 24.1 Å³ per atom, and is listed with 8 atoms in its primitive cell. On its own mesh of k-points, that structure's gap is zero in r²SCAN.", "Another structure of this formula, a measured one (COD 1538958) in space group Fm-3m, lies 38 meV per atom below the crystal.", "The relaxed crystal is itself among the listed phases, one built by analogy with a form of YTe.", "Its electrons could fill whole bands, but these overlap the next by at least 1.61 eV."]}, "run_times": {"relaxation_and_ground_state": ["The learned potential PET-MAD, first guess at the structure, which DFT may not use (2 atoms): 14 s on 4 vCPUs (Intel Xeon).", "r²SCAN single point, 7 runs: from 6 s (2 atoms, 6×6×6 k-mesh, spin-polarised) to 23 s (4 atoms, 864 k-points, spin-polarised, light settings) on 4 vCPUs (Intel Xeon), summing to 94 s.", "r²SCAN single point (8 atoms, 1,445 k-points, spin-polarised): 19 s on 16 vCPUs (Intel Xeon).", "r²SCAN relaxation (2 atoms, 13×13×13 k-mesh, spin-polarised, 5 steps): 18 s on 4 vCPUs (Intel Xeon).", "r²SCAN relaxation, 3 runs (spin-polarised): from 7 s (2 atoms, 5,780 k-points, 3 steps) to 15 s (2 atoms, 5,202 k-points, 4 steps) on 16 vCPUs, summing to 34 s.", "r²SCAN single point with band energies (2 atoms, 5,780 k-points, bands at 321 k-points, spin-polarised): 34 s on 4 vCPUs (Intel Xeon).", "Together these used 25 vCPU-minutes."]}}